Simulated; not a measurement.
{"formula": "KTe2F9", "space_group": "P-1", "property": "spin–orbit splittings at the band edges", "method": {"name": "r²SCAN with spin–orbit coupling", "program": "dft", "known_error": "In our tests on 11 semiconductors with no atom heavier than tellurium, r²SCAN's split-off energies were typically 5% under the measured ones (in Carrier and Wei, arXiv:cond-mat/0403409), while its gaps are usually too narrow, and its spin splittings have had only one test against measurement (Sakano et al., arXiv:1205.3005)."}, "notes": ["The bands, and so the gap, were made self-consistent with spin–orbit coupling, with no atom moved.", "The crystal has an inversion, which with time reversal keeps every level twofold, so no band's spins are split.", "Coordinates of k are in the reciprocal axes of the conventional cell.", "The remaining notes are on the crystal's structure and ground state.", "The gap of a halide in r²SCAN+rVV10 is typically 25 to 35% too narrow, by our tests."], "values": {"r²SCAN_gap_without_the_coupling_eV": 5.21, "r²SCAN_gap_with_the_coupling_eV": 5.13, "valence_top_at": "near k = (0.5, −0.5, 0.42)", "conduction_bottom_at": "near k = (0.5, 0.08, −0.42)", "valence_spin_splitting_meV": 0, "valence_spin_splitting_coefficient_α_eV_Å": 0, "conduction_spin_splitting_meV": 0, "conduction_spin_splitting_coefficient_α_eV_Å": 0}, "structure": {"cell": {"a": 4.608, "b": 9.14, "c": 9.312, "alpha": 108.12, "beta": 94.77, "gamma": 96.7}, "sites": [["K", "2i", 0.1222, 0.2636, 0.0391], ["Te", "2i", 0.1372, 0.4126, 0.6777], ["Te", "2i", 0.3755, 0.9606, 0.6927], ["F", "2i", 0.0698, 0.4185, 0.3442], ["F", "2i", 0.1436, 0.5902, 0.1856], ["F", "2i", 0.1406, 0.9581, 0.8596], ["F", "2i", 0.2103, 0.7304, 0.4604], ["F", "2i", 0.2285, 0.2355, 0.7509], ["F", "2i", 0.2688, 0.049, 0.4146], ["F", "2i", 0.3457, 0.5623, 0.8682], ["F", "2i", 0.3624, 0.8971, 0.1451], ["F", "2i", 0.4885, 0.2065, 0.2594]], "relaxed_in": "r²SCAN+rVV10", "starting_structure": "a calculated one from the Materials Project"}, "ground_state": {"method": "r²SCAN+rVV10", "program": "dft", "energy_above_hull_meV_per_atom": 0, "magnetic_order": "none"}, "notes_on_the_results": {"notes": ["Without the coupling, neither edge is a threefold level that lies clear of the other bands, so no split-off energy is given."]}, "run_times": {"this_property": ["r²SCAN single point (24 atoms, 30 k-points): 25 s on 4 vCPUs (AMD EPYC).", "r²SCAN single point (24 atoms, 120 k-points): 22 s on 16 vCPUs (AMD EPYC).", "r²SCAN single point with band energies, 2 runs (24 atoms, 30 k-points): 13 s (bands at 59 k-points) and 22 s (bands at 101 k-points) on 16 vCPUs (AMD EPYC).", "r²SCAN+SOC single point with band energies (24 atoms, 30 k-points, with a search for the band edges over many further k-points): 43 s on 16 vCPUs (AMD EPYC).", "Together these used 28 vCPU-minutes."]}}